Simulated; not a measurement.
{"formula": "ZnCrP2O7", "space_group": "P-1", "property": "magnetocrystalline anisotropy and orbital moments", "method": {"name": "r²SCAN with spin–orbit coupling, in the projected form, by second variation", "program": "dft", "known_error": "Our tests hardly cover such a crystal, and so don't give its error. r²SCAN has no unique form for spins that can tilt. On 60 random magnets with small cells, in the DFT code but with older PAW data and coarser k-meshes, the spin–orbit part in its multicollinear form, which we trust less, differed from the projected form's by a median of 21%, and had the other sign for 6. In the projected form, second variation came within 10% of self-consistent runs for 56 of the 58 of those that had both."}, "notes": ["These values belong to the calculated collinear order, which may well not be the real one, and another order would have others.", "Spin–orbit coupling is added to the collinear state by second variation. In r²SCAN the spin moments within atomic spheres are Cr ±3.04 μB. This calculation leaves out the U, so its moments and gap differ from the ground state's. Without spin–orbit coupling, and on a rough k-mesh, the gap is about 1.9 eV.", "None of the insulators with first-row d³ or high-spin d⁵ ions that we set against measurement had a measured anisotropy over 0.3 meV per magnetic atom. Where the calculated one was larger, PBE and r²SCAN have differed by as much as a factor of two or three.", "The anisotropy is for 0 K, and includes the dipolar energy. We haven't tested the orbital moments against measurements.", "The remaining notes are on the crystal's structure and ground state.", "In our tests on oxides, the gap in r²SCAN with a U missed measured ones by 0.5 eV on average, and was about as often too wide as too narrow.", "r²SCAN+U can choose the wrong magnetic order, or give one to a crystal that really has none."], "caution": "Some of these results are doubtful; see the notes after them.", "structure": {"cell": {"a": 6.24, "b": 6.359, "c": 7.136, "alpha": 69.93, "beta": 75.1, "gamma": 81.16}, "sites": [["Zn", "2i", 0.0681, 0.212, 0.3058], ["Cr", "2i", 0.3265, 0.407, 0.7256], ["P", "2i", 0.1656, 0.7106, 0.2649], ["P", "2i", 0.3921, 0.8626, 0.8202], ["O", "2i", 0.0054, 0.5619, 0.2468], ["O", "2i", 0.048, 0.87, 0.3847], ["O", "2i", 0.2528, 0.718, 0.7684], ["O", "2i", 0.257, 0.8761, 0.0446], ["O", "2i", 0.3494, 0.562, 0.3565], ["O", "2i", 0.385, 0.1032, 0.6879], ["O", "2i", 0.3789, 0.2458, 0.1533]], "relaxed_in": "r²SCAN+U (U = 1 eV on Cr)", "starting_structure": "a calculated one from the Materials Project"}, "values": {"anisotropy_constant_MJ_per_m3": 0.48, "anisotropy_energy_meV_per_magnetic_atom": 0.38, "easy_axis": "[0 −0.48 1]", "hard_axis": "[1 −0.08 −0.20]", "direction_is_clear_of_the_known_error": null, "orbital_moments_μB": {"spins along [0 −0.48 1]": {"Cr": -0.032}, "spins along [0 1 0.08]": {"Cr": -0.011}}}, "ground_state": {"method": "r²SCAN+U", "program": "dft", "energy_above_hull_meV_per_atom": 40, "magnetic_order": "antiferromagnetic"}, "notes_on_the_results": {"notes": ["In the calculated order, spins are opposed in all of the Cr–Cr pairs at 3.32 Å. The real crystal's pattern can be another.", "These values may be far off, even in sign, since it is an insulator whose Cr has 4 of one spin's d orbitals, and none of the other's, over 80% full.", "The easiest direction comes out as [0 −0.48 1]. Spins along [0 1 0.08] cost 0.383 meV per magnetic atom more, and along [1 −0.08 −0.20], the hardest, 0.413. The barrier between the first two is K = 0.48 MJ/m³.", "In meV per magnetic atom, the energy along [0 1 0.08] less that along [0 −0.48 1] is made of +0.41 from spin–orbit coupling in second variation and −0.03 from the dipolar fields between the atoms (without a sample's shape). Half the change in each element's spin–orbit energy is Zn +0.00, Cr +0.41, P +0.00, O +0.00. That splits what two elements cause together equally between them, and would add up to the first part if second order were exact.", "Orbital moments are means over a site's atoms, projected on orthogonalised (Löwdin) atomic orbitals, in second variation, and positive where parallel to the atom's spin.", "The dipolar part is summed over the spin density of the run without spin–orbit coupling. It leaves out each atom's field on itself, taking an atom to be all the points that lie nearest to it. With touching spheres as the atoms, it would be +0.01 meV per magnetic atom, in place of −0.03.", "In its projected form, r²SCAN sees the spin density only along the direction that is being tested, so a tilt of the spins away from that direction has no exchange field.", "The finest k-mesh has 384 points, with a smearing of 0.05 eV. The directions are compared by their free energies at that smearing. The PAW data and the cutoff, of 594 eV, are the defaults of the DFT code.", "The remaining notes are on the crystal's structure and ground state.", "Another structure of this formula, one from the Materials Project in space group P-1 too but with its atoms arranged differently, lies 12 meV per atom below the crystal."]}, "run_times": {"this_property": ["r²SCAN single point (22 atoms, 48 k-points, spin-polarised): 82 s on 4 vCPUs (Intel Xeon).", "NumPy and SciPy, dipolar sum over the spin density: 30 s on 4 vCPUs (Intel Xeon).", "r²SCAN single point with force-theorem magnetic anisotropy, continued from the converged state (22 atoms, 48 k-points, 384-point k-mesh for the non-self-consistent bands, spin-polarised): 11 min on 4 vCPUs (Intel Xeon).", "Together these used 53 vCPU-minutes."]}}